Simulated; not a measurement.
{"formula": "EuRhIn", "space_group": "Pnma", "property": "relaxed structure and formation energy", "method": {"name": "r²SCAN", "program": "dft", "known_error": "On alloys and other crystals with few anions or none in our tests, it missed measured formation enthalpies by 0.05 eV per atom and volumes by 1.5% on average. Its competing phases and elements may have used one too. Put on one zero, their energies agreed within 0.13 meV per atom in nine of ten, but about one magnetic run in fifty ended in another state."}, "notes": ["A learned potential took the relaxation's first steps, and DFT finished it. No distortion of lower symmetry was looked for, except any that an order of spins or orbitals brings, so the crystal may be unstable against one.", "The hull is built from a list of measured and predicted phases of these elements, in the same method. Most of those were relaxed by a learned potential and then loosely by DFT, which in a few left the potential's cell as it was.", "In our tests the cohesive energies of 22 transition metals missed by 0.4 eV per atom on average, and a compound carries its elements' errors in proportion.", "The states at the Fermi level are averaged over about 0.1 eV.", "The formation energy is relative to distorted bcc Eu (antiferromagnetic in r²SCAN), fcc Rh and tetragonal In.", "r²SCAN puts Eu's filled 4f levels too high, which narrows the gap of a compound of divalent Eu or closes it, and its volume can be 5% too small.", "r²SCAN can choose the wrong magnetic order in a metal."], "caution": "Some of these results are doubtful; see the notes after them.", "values": {"formation_energy_eV_per_atom": -0.654, "energy_above_hull_meV_per_atom": 0, "cohesive_energy_eV_per_atom": 3.99, "band_gap_eV": 0.0, "states_at_fermi_level_per_eV_per_atom": 0.8, "unenhanced_sommerfeld_coefficient_mJ_per_K2_per_mol_of_atoms": 1.89, "density_g_per_cm3": 9.08, "volume_Å3_per_atom": 22.53, "magnetic_order": "ferromagnetic", "kind_of_order_is_decided_in_this_method": true, "net_moment_μB_per_formula_unit": 6.96, "dimensions_of_bonding": 3, "is_polar": false, "nearest_neighbours_Å": {"Rh–In": 2.77, "Eu–Rh": 3.09}, "neighbours": {"Eu": "5 Rh (2 at 3.09, 2 at 3.13 and 1 at 3.14 Å), 6 In (2 at 3.34, 3 at 3.38 and 1 at 3.49 Å) and 2 Eu at 3.72 Å", "Rh": "4 In (2 at 2.77, 1 at 2.78 and 1 at 2.80 Å) and 5 Eu (2 at 3.09, 2 at 3.13 and 1 at 3.14 Å)", "In": "4 Rh (2 at 2.77, 1 at 2.78 and 1 at 2.80 Å), 2 In at 3.22 Å and 6 Eu (2 at 3.34, 3 at 3.38 and 1 at 3.49 Å) [distorted cuboctahedron]"}, "lowest_mixture_of_other_formulas": [{"formula": "Eu2Rh2In", "space_group": "Immm", "share_of_atoms": 0.556, "formation_energy_eV_per_atom": -0.601, "structure_is_from": "OQMD"}, {"formula": "EuRhIn2", "space_group": "Cmcm", "share_of_atoms": 0.444, "formation_energy_eV_per_atom": -0.657, "structure_is_from": "the Materials Project"}], "energy_above_that_mixture_meV_per_atom": -28}, "measured": ["The measured magnetic order is ferromagnetic, at low temperature (Pottgen et al., Journal of Solid State Chemistry, 1999).", "The measured net moment is 6.7 ± 0.1 μB per formula unit, in a field of 5.5 T, at 4 K, from the magnetisation (Pottgen et al., Journal of Solid State Chemistry, 1999).", "The measured Curie temperature is 22 K (Pottgen et al., Journal of Solid State Chemistry, 1999).", "A real order can be non-collinear, or repeat over a longer distance than any of the few arrangements that are calculated.", "A measured moment includes the orbital part, which a calculation without spin–orbit coupling leaves out.", "Measured: band gap 0 eV (metallic, no gap).", "Measured: saturation moment per atom 2.233 μB (4 K, magnetisation at 5.5 T)."], "structure": {"cell": {"a": 7.371, "b": 4.327, "c": 8.475}, "sites": [["Eu", "4c", 0.0295, 0.25, 0.1769], ["Rh", "4c", 0.2715, 0.25, 0.8722], ["In", "4c", 0.1444, 0.25, 0.5628]], "relaxed_in": "r²SCAN", "before_relaxation": {"source": "a calculated one from the Materials Project", "space_group": "Pnma", "cell": {"a": 7.404, "b": 4.35, "c": 8.464}, "sites": [["Eu", "4c", 0.0298, 0.25, 0.177], ["Rh", "4c", 0.2731, 0.25, 0.8734], ["In", "4c", 0.1451, 0.25, 0.5631]]}}, "notes_on_the_results": {"notes": ["Learned potentials relaxed some other structures of this formula and put them higher, and DFT didn't calculate them, so one may still be lower. The nearest is in space group P-62m, and is estimated to lie about 20 meV per atom higher.", "The relaxed crystal is itself among the listed phases, one from the Materials Project, and the Materials Project or the COD lists a sample in its space group."]}, "run_times": {"relaxation_and_ground_state": ["r²SCAN single point (12 atoms, 45 k-points, spin-polarised): 21 s on 4 vCPUs (AMD EPYC).", "r²SCAN single point, 19 runs (spin-polarised): from 12 s (12 atoms, 168 k-points, light settings) to 3.0 min (48 atoms, 96 k-points) on 16 vCPUs (AMD EPYC), summing to 12 min.", "r²SCAN relaxation (12 atoms, 144 k-points, spin-polarised, 6 steps): 28 s on 16 vCPUs (AMD EPYC).", "r²SCAN single point with band energies (12 atoms, 384 k-points, bands at 170 k-points, spin-polarised): 47 s on 16 vCPUs (AMD EPYC).", "Together these used 3.5 vCPU-hours."]}}